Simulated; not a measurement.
{"formula": "VCr14Mn", "space_group": "Cmmm", "property": "plasma frequency and Fermi velocity", "method": {"name": "r²SCAN", "program": "The DFT code and BoltzTraP2 26.3.1", "known_error": "In our tests on 28 metals, its plasma frequencies missed the measured ones by 13% in the median and were mostly too high, most of all in the magnets Fe and FeSn, at 1.7 and 2.6 times the measured."}, "notes": ["BoltzTraP2 interpolated the bands from 180 irreducible k-points. The sums over the Fermi surface are at 300 K, without spin–orbit coupling. The plasma frequency is Drude's, unscreened. All electrons are taken to have one mean free path λ, which isn't calculated. Correlations that make electrons heavier are left out.", "These are the figures of the magnetic order that is given, and can change much with that order.", "The remaining notes are on the crystal's structure and ground state.", "r²SCAN puts the magnetic metals Cr, Fe and Co too low in energy beside many of their compounds, so one that has been made can seem unstable, most of all where that element is among its competing phases.", "r²SCAN can give a metal moments that are too large, or that the real one lacks, and can choose the wrong order.", "r²SCAN's large moments on Cr made several metals' volumes over 5% too large in our tests."], "structure": {"cell": {"a": 5.929, "b": 8.386, "c": 8.387}, "sites": [["V", "2a", 0, 0, 0], ["Cr", "2c", 0.5, 0, 0.5], ["Cr", "2d", 0, 0, 0.5], ["Cr", "4e", 0.25, 0.25, 0], ["Cr", "4f", 0.25, 0.25, 0.5], ["Cr", "8n", 0, 0.2514, 0.2504], ["Cr", "8o", 0.249, 0, 0.2507], ["Mn", "2b", 0.5, 0, 0]], "relaxed_in": "r²SCAN", "starting_structure": "a calculated one from the Alexandria database"}, "values": {"plasma_frequency_eV": 2.03, "rms_fermi_velocity_1e5_m_per_s": 3.42, "resistivity_times_mean_free_path_1e-16_ohm_m2": 46.1, "lowest_plasma_frequency_eV": 2.02, "highest_plasma_frequency_eV": 2.04, "resistivity_times_mean_free_path_along_best_axis_1e-16_ohm_m2": 45.3, "resistivity_times_mean_free_path_along_worst_axis_1e-16_ohm_m2": 47.4, "spin_polarisation_of_current_percent": 10}, "ground_state": {"method": "r²SCAN", "program": "dft", "energy_above_hull_meV_per_atom": 19, "magnetic_order": "ferrimagnetic"}, "notes_on_the_results": {"notes": ["The plasma frequency is 2.04 eV along b, 2.03 along c and 2.02 along a, with a root mean square of 2.03.", "The resistivity times λ is 45.3 × 10⁻¹⁶ Ω m² along c, 45.6 along b and 47.4 along a, with a harmonic mean of 46.1.", "The mean plasma frequency is 1.50 eV for the majority spin and 1.36 eV for the minority spin, which add in squares. In these sums the two spins have 0.13 and 0.05 states per eV and atom, with root-mean-square velocities of 2.96 and 4.43 × 10⁵ m/s. With one relaxation time, the current's spin polarisation is 10%, in favour of the majority spin."]}, "run_times": {"this_property": ["r²SCAN single point with band energies, 3 runs (16 atoms, 968 k-points, spin-polarised): from 41 s (bands at 180 k-points) to 2.3 min (bands at 320 k-points) on 16 vCPUs, summing to 4.2 min.", "BoltzTraP2, band interpolation and Boltzmann transport, 2 runs (16 atoms, 22 bands): 5 s (78 irreducible k-points) and 6 s (180 irreducible k-points) on 4 vCPUs (AMD EPYC).", "Together these used 68 vCPU-minutes."]}}